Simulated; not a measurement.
{"formula": "Sr3W2O9", "space_group": "C2/c", "property": "refractive index and optical absorption", "method": {"name": "r²SCAN by independent particles, moved to HSE06's gap, without excitons, local fields, phonons or spin–orbit coupling", "program": "dft", "known_error": "In our tests on 54 crystals with direct gaps over 1.2 eV, it missed the refractive index measured below the gap by 3% on average, while Abbe numbers were about a quarter too high, and absorption near the edge was often only half the measured."}, "notes": ["If p, d or f levels of W form a band edge, spin–orbit coupling mixes them, which can brighten a weak or forbidden transition, though not one that parity forbids, and can shrink the spread between polarisations.", "The onsets share the error of HSE06's gap. In our tests on 35 oxides of early transition metals to which it gave over 4 eV, HSE06's gap was always wider than the measured one, mostly an edge of absorption, by 1.0 eV on average.", "The remaining notes are on the crystal's structure and ground state.", "The measured crystal that matches it was made under high pressure, and may be only metastable at normal pressure.", "In a wide-gap oxide of Ti, V, Nb, Ta, Mo or W, the gap in r²SCAN is typically 0 to 15% below the measured edge of absorption, by our tests."], "caution": "Some of these results are doubtful; see the notes after them.", "values": {"refractive_index_at_long_wavelengths": 2.11, "electronic_permittivity": 4.43, "refractive_index_at_589_nm": 2.16, "refractive_index_at_589_nm_by_polarisation": {"perpendicular to the ab plane": 2.1, "along b": 2.18, "along a": 2.21}, "birefringence_at_long_wavelengths": 0.104, "birefringence_at_589_nm": 0.113, "abbe_number": 27, "onset_of_direct_absorption_at_1_per_μm_eV": 4.53, "onset_above_band_gap_eV": 0.21, "onset_of_direct_absorption_at_10_per_μm_eV": 5.03, "direct_absorption_at_589_nm_per_μm": 0, "efficiency_of_an_ideal_solar_cell_0.5_μm_thick_by_direct_absorption_percent": 0.0}, "structure": {"cell": {"a": 9.666, "b": 5.586, "c": 13.779, "beta": 103.15}, "sites": [["Sr", "4e", 0, 0.2403, 0.25], ["Sr", "8f", 0.1035, 0.2518, 0.5629], ["W", "8f", 0.1988, 0.2594, 0.844], ["O", "4e", 0, 0.7462, 0.25], ["O", "8f", 0.1163, 0.2059, 0.0906], ["O", "8f", 0.1203, 0.4832, 0.9125], ["O", "8f", 0.1579, 0.0071, 0.406], ["O", "8f", 0.2443, 0.4284, 0.2616]], "relaxed_in": "r²SCAN", "starting_structure": "a measured one from the Crystallography Open Database"}, "ground_state": {"method": "r²SCAN", "program": "dft", "energy_above_hull_meV_per_atom": 17, "magnetic_order": "none"}, "notes_on_the_results": {"notes": ["Every transition is moved up by 1.01 eV, which makes the least direct gap 4.33 eV, as in HSE06. That is also its band gap, to within 0.02 eV.", "The transition across r²SCAN's least direct gap, at Γ, is weak: its Kane energy 2|p|²/m is 0.17 eV, as a mean over polarisations. The first transition at that point whose mean Kane energy is 1 eV or more lies 0.52 eV higher.", "Some polarisation reaches 1 per μm at 4.38 eV, and at 4.75 eV all of them do, a spread of 0.37 eV.", "Up to 11 eV, the mean ε₂, smoothed, has peaks of 7.0 at 6.1 eV and 5.6 at 10.4 eV.", "Spin–orbit coupling, which is left out, narrows the least direct gap by 0.05 eV, and may move the onsets by as much."]}, "run_times": {"this_property": ["HSE06 single point with band energies (28 atoms, 15 k-points, bands at 5 k-points): 3.3 min on 16 vCPUs (Intel Xeon).", "r²SCAN single point with independent-particle optics (28 atoms, 50 k-points, 130 empty bands): 19 min on 4 vCPUs (Intel Xeon).", "r²SCAN single point with independent-particle optics (28 atoms, 50 k-points, 1 k-point for the optics, 93 empty bands): 20 s on 16 vCPUs (AMD EPYC).", "Together these used 2.2 vCPU-hours."]}}